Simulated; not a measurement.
{"subject": "A step of wet etching: the Si–N bond of SiF₃–NHSiH₃, attacked in water by water, helped by ethylenediamine, with 3 further water molecules", "context": "The cluster is a free molecule that stands for one site of silicon nitride, with no lattice to hold it. The etchant is met in amine etchants and strippers. Clusters and etchants are crossed systematically, so this needn't be a workable etch, and one step's rate isn't a film's etch rate.", "cluster_smiles": "F[Si:1](F)(F)[NH:2][SiH3]", "etchant_smiles": "[OH2:3].NCCN", "numbered_atoms": "1 is the centre, 2 leaves it, and 3 or an atom like it attacks. Protons on N, O, S and halogens are free to move, so the names are of the starting forms.", "total_charge": 0, "method": {"search": "A learned potential (OrbMol-v2), with a correction for the solvent that we fitted to DFT, searched at random for the complexes, intermediates and saddles, with protons passing directly or by way of the other molecules. It kept only paths on which the named etchant breaks the named bond, though a water may bind the centre too, and which leave the cluster's other bonds whole. So an attack by another of the molecules, on another bond or on a capping group may be faster. Most of that search ran on a quicker network that we taught to copy the potential, which then refined the lowest. All structures are closed shells, so no path by way of radicals, or of the solid's own electrons and holes, was searched.", "structures_and_vibrations": "B3LYP-D4 in PySCF, in a C-PCM continuum of water with SMD's radii (but at least 2 Å for metals), then converged the lowest candidates, followed each saddle downhill to both its ends by relaxations in short steps, and gave the vibrations, by differences of its forces. Its basis is def2-SVP on H to F, and def2-TZVP on heavier atoms without the main groups' f functions, with diffuse functions on N, chalcogens and halogens. Every structure, vibration and energy here is from DFT or beyond. ", "energies": "Final energies are single points by PySCF, in the def2-TZVPD basis with density fitting, in SMD's continuum of water at 25 °C, with SMD18's radii for Br and I and at least 2 Å for each metal. Elements past Kr have def2's scalar-relativistic core potentials, and there is no other relativity, no spin–orbit coupling and no counterpoise correction. The second continuum is C-PCM, with 1.2 times the van der Waals radii (1.32 Å for H, and at least 2.4 Å for metals) and no surface tensions. The values in a vacuum are on the same structures. There most ions with two or more negative charges don't bind their last electrons, which only the basis holds in. CCSD(T) is a composite estimate of its basis limit in a vacuum, with ωB97M-V's solvation energy added: Hartree–Fock in quadruple zeta, MP2's correlation extrapolated from triple and quadruple zeta (both by PySCF), and Psi4's DLPNO-CCSD(T) less its local MP2 in triple zeta, with its normal cut-offs, but for a tight one on pairs and looser ones on triples. The bases are jun-cc-pV(n+d)Z for H, B to F and Al to Cl, cc-pwCVnZ for the d block, and aug-cc-pwCVnZ less its highest diffuse shell for the heavier p block, with core potentials from Cu on. The d block's outer cores and the heavier p block's d shells are correlated, and other cores are frozen. On 14 small reactions of ours, the local approximation was 0.014 eV (0.6% of their mean size) from canonical CCSD(T) on average, and at most 0.04 eV (3%), and bound every complex a little too weakly.", "charges_and_bond_orders": "Charges, Wiberg's bond orders (both in intrinsic atomic orbitals) and frontier levels are ωB97M-V's in SMD. Atoms are numbered by their lines in that point's own structure, and angles are in degrees.", "free_energies": "A free energy adds to each method's energy the zero-point and thermal terms of a rigid rotor and harmonic oscillator, with Grimme's free-rotor entropy for soft modes, at 1 mol/L. Each state is the lowest arrangement that was found for it, with no symmetry number or entropy of conformers, so values are for one bond. Changes of conformer and of hydrogen bonds, the moves of protons away from an intermediate's centre or within the reactants' and products' complexes, and a metal's uptake of water are all taken to be fast.", "barriers_and_rates": "The barrier is the largest rise in free energy along the path, from the separate reactants, their complex, or any intermediate that is reached before that rise's top. B3LYP-D4, with estimated thermal terms, judges which minima off the path are so reached. But where such a minimum seemed deep enough to raise the barrier, and its way in lay within about 30 kJ/mol of that top, ωB97M-V at 25 °C settles it for all methods. Every method's barrier is along the path that is lowest by ωB97M-V, which needn't be its own lowest. Rates are Eyring's, with no tunnelling or recrossing. The continuum is that of pure water at 25 °C at every temperature, which is a rough stand-in for a hot or concentrated bath, and its own entropy is counted in the energy. Bringing molecules together costs a gas's entropy here, so a barrier from the separate reactants probably grows too fast with temperature, by roughly 15 kJ/mol in 100 K, and these rates give no reliable activation energy."}, "known_errors": "These calculations missed their check against measurements, in every method. On 31 measured rates of molecules in water, ωB97M-V's barriers are 13 kJ/mol (17%) off on average, which is over a hundredfold in rate. It orders 49 of 53 clearly different pairs of molecules' rates rightly, but its differences are about as far off as the measured ones are large. Against 19 etch rates of Si, Ge and their compounds, each taken as one site's barrier, it's 27 kJ/mol (30%) off, and orders only 16 of 21 clear pairs rightly, so it doesn't predict selectivities. Its 22 activation energies are 30 kJ/mol (51%) too low on average. No molecule tested an oxidation, fluoride's attack on Si, or any bond of Si or Ge but Si–O, and nothing tested HfO₂, ZrO₂, a low-k film or any III–V compound but AlN. For Si–N bonds, ωB97M-V's barriers are 38 kJ/mol (40%) too low on average against six etch rates of silicon nitride, and they wrongly make it faster than silica in dilute HF. Water's own path also runs in such a bath, so a barrier above water's doesn't mean that this etchant slows the step. In our own tests, three new searches in place of the one, with an earlier and less thorough way of following them up, moved 102 barriers by 4 kJ/mol (6%) on average, 13 of them by over 10, and by at most 26. Converging and vibrating the structures again in a triple-zeta basis on every atom moved 21 smaller cases' barriers by 1.2 kJ/mol (1.4%) on average, and by at most 4. The forces leave out the grid's response. Adding it, on a finer grid, moved 34 structures' free energies by 0.3 kJ/mol on average (0.4% of a typical barrier), and by at most 3.", "separate_reactants": {"about": "The zero of every level is the cluster alone at 1 mol/L, and the etchant together with its waters at 1 mol/L, each in the continuum.", "cluster": {"centre": "Si2", "centre's_charge": 2.09, "centre's_neighbours": [{"atoms": "Si2–N5", "group": "NH(Si), which leaves", "length_ang": 1.665, "bond_order": 0.86, "charge": -1.22, "hydrogen_bonds_accepted": 0}, {"atoms": "Si2–F1", "group": "F", "length_ang": 1.595, "bond_order": 0.65, "charge": -0.57, "hydrogen_bonds_accepted": 0, "angle_from_the_leaving_atom": 115}, {"atoms": "Si2–F3", "group": "F", "length_ang": 1.59, "bond_order": 0.65, "charge": -0.57, "hydrogen_bonds_accepted": 0, "angle_from_the_leaving_atom": 111}, {"atoms": "Si2–F4", "group": "F", "length_ang": 1.592, "bond_order": 0.65, "charge": -0.57, "hydrogen_bonds_accepted": 0, "angle_from_the_leaving_atom": 113}], "highest_filled_eV": -10.574, "lowest_empty_eV": 0.729, "imaginary_modes_counted_as_real_per_cm": ["52i"]}, "etchant_with_its_waters": {"molecules": "C₂H₈N₂ + 4 H₂O", "highest_filled_eV": -9.673}}, "mechanism": "associative: the centre takes a new group, and the bond breaks afterwards", "lowest_path_found": [{"point": "the reactants' complex", "molecules": "Si₂H₄NF₃ + C₂H₈N₂ + 4 H₂O", "free_energy_at_25_C_kJ_per_mol": {"ωB97M-V": 22.8, "PBE0-D3(BJ)": 19.5, "r²SCAN-D4": 19.7, "LC-ωPBE-D3(BJ)": 22.5, "ωB97M-V in C-PCM": 24.1}, "energy_without_thermal_terms_by_ωB97M-V_kJ_per_mol": -29.2, "centre": "Si2", "centre's_charge": 2.07, "centre's_neighbours": [{"atoms": "Si2–N5", "group": "NH(Si), which leaves", "length_ang": 1.656, "bond_order": 0.88, "charge": -1.23, "hydrogen_bonds_accepted": 0}, {"atoms": "Si2–F1", "group": "F", "length_ang": 1.593, "bond_order": 0.65, "charge": -0.57, "hydrogen_bonds_accepted": 0, "angle_from_the_leaving_atom": 112}, {"atoms": "Si2–F3", "group": "F", "length_ang": 1.594, "bond_order": 0.65, "charge": -0.57, "hydrogen_bonds_accepted": 0, "angle_from_the_leaving_atom": 113}, {"atoms": "Si2–F4", "group": "F", "length_ang": 1.601, "bond_order": 0.64, "charge": -0.57, "hydrogen_bonds_accepted": 0, "angle_from_the_leaving_atom": 116}]}, {"point": "held point 1", "what": "No lower saddle was found for this part, in which Si2–O12 forms. In its place this is the structure relaxed with Si2–O12 held apart, from which DFT falls to the bonded side when it's let go.", "force_left_on_that_bond_eV_per_ang": 0.0, "free_energy_at_25_C_kJ_per_mol": {"ωB97M-V": 21.5, "PBE0-D3(BJ)": 21.6, "r²SCAN-D4": 19.9, "LC-ωPBE-D3(BJ)": 22.5, "ωB97M-V in C-PCM": 22.3}, "energy_without_thermal_terms_by_ωB97M-V_kJ_per_mol": -31.4, "note": "By ωB97M-V, with the thermal terms, it lies under a neighbouring minimum, and so is no barrier from that side.", "centre": "Si2", "centre's_charge": 2.06, "centre's_neighbours": [{"atoms": "Si2–N5", "group": "NH(Si), which leaves", "length_ang": 1.661, "bond_order": 0.87, "charge": -1.23, "hydrogen_bonds_accepted": 0}, {"atoms": "Si2–F1", "group": "F", "length_ang": 1.599, "bond_order": 0.64, "charge": -0.57, "hydrogen_bonds_accepted": 0, "angle_from_the_leaving_atom": 109}, {"atoms": "Si2–F3", "group": "F", "length_ang": 1.594, "bond_order": 0.65, "charge": -0.57, "hydrogen_bonds_accepted": 0, "angle_from_the_leaving_atom": 115}, {"atoms": "Si2–F4", "group": "F", "length_ang": 1.593, "bond_order": 0.65, "charge": -0.57, "hydrogen_bonds_accepted": 0, "angle_from_the_leaving_atom": 117}, {"atoms": "Si2–O12", "group": "OH₂", "length_ang": 3.37, "bond_order": 0.03, "charge": -0.86, "hydrogen_bonds_accepted": 0, "angle_from_the_leaving_atom": 82}], "other_imaginary_modes_counted_as_real_per_cm": ["26i"]}, {"point": "intermediate 1", "what": "an adduct", "molecules": "Si₂H₆NOF₃ + C₂H₈N₂ + 3 H₂O", "free_energy_at_25_C_kJ_per_mol": {"ωB97M-V": -1.2, "PBE0-D3(BJ)": -5.6, "r²SCAN-D4": -12.7, "LC-ωPBE-D3(BJ)": -6.9, "ωB97M-V in C-PCM": -2.7}, "energy_without_thermal_terms_by_ωB97M-V_kJ_per_mol": -61.1, "centre": "Si2", "centre's_charge": 1.97, "centre's_neighbours": [{"atoms": "Si2–N5", "group": "NH(Si), which leaves", "length_ang": 1.715, "bond_order": 0.78, "charge": -1.2, "hydrogen_bonds_accepted": 0}, {"atoms": "Si2–F1", "group": "F", "length_ang": 1.693, "bond_order": 0.51, "charge": -0.65, "hydrogen_bonds_accepted": 0, "angle_from_the_leaving_atom": 93}, {"atoms": "Si2–F3", "group": "F", "length_ang": 1.642, "bond_order": 0.59, "charge": -0.6, "hydrogen_bonds_accepted": 0, "angle_from_the_leaving_atom": 122}, {"atoms": "Si2–F4", "group": "F", "length_ang": 1.702, "bond_order": 0.49, "charge": -0.64, "hydrogen_bonds_accepted": 0, "angle_from_the_leaving_atom": 91}, {"atoms": "Si2–O7", "group": "OH₂", "length_ang": 1.729, "bond_order": 0.56, "charge": -0.74, "hydrogen_bonds_accepted": 0, "angle_from_the_leaving_atom": 124}]}, {"point": "saddle 1", "what": "Between the two ends of its descents, H15 moves from O7 to N8 and H19 moves from O12 to O7.", "unstable_mode_per_cm": "999i", "that_mode_mostly_changes": ["O7–H19", "O12–H19", "N8–H15", "O7–H15"], "free_energy_at_25_C_kJ_per_mol": {"ωB97M-V": -0.7, "PBE0-D3(BJ)": -9.5, "r²SCAN-D4": -17.6, "LC-ωPBE-D3(BJ)": -10.4, "ωB97M-V in C-PCM": 1.3}, "energy_without_thermal_terms_by_ωB97M-V_kJ_per_mol": -53.2, "centre": "Si2", "centre's_charge": 1.97, "centre's_neighbours": [{"atoms": "Si2–N5", "group": "NH(Si), which leaves", "length_ang": 1.717, "bond_order": 0.77, "charge": -1.19, "hydrogen_bonds_accepted": 0}, {"atoms": "Si2–F1", "group": "F", "length_ang": 1.645, "bond_order": 0.58, "charge": -0.61, "hydrogen_bonds_accepted": 0, "angle_from_the_leaving_atom": 121}, {"atoms": "Si2–F3", "group": "F", "length_ang": 1.644, "bond_order": 0.58, "charge": -0.61, "hydrogen_bonds_accepted": 0, "angle_from_the_leaving_atom": 123}, {"atoms": "Si2–F4", "group": "F", "length_ang": 1.709, "bond_order": 0.5, "charge": -0.64, "hydrogen_bonds_accepted": 0, "angle_from_the_leaving_atom": 91}, {"atoms": "Si2–O12", "group": "OH₂", "length_ang": 1.79, "bond_order": 0.51, "charge": -0.81, "hydrogen_bonds_accepted": 0, "angle_from_the_leaving_atom": 94}], "other_changing_bonds": [{"atoms": "O7–H15", "length_ang": 1.146, "bond_order": 0.5}, {"atoms": "O7–H19", "length_ang": 1.229, "bond_order": 0.41}, {"atoms": "N8–H15", "length_ang": 1.374, "bond_order": 0.36}, {"atoms": "O12–H19", "length_ang": 1.188, "bond_order": 0.44}]}, {"point": "intermediate 2", "what": "an adduct", "molecules": "Si₂H₅NOF₃⁻ + C₂H₉N₂⁺ + 3 H₂O", "free_energy_at_25_C_kJ_per_mol": {"ωB97M-V": -56.5, "PBE0-D3(BJ)": -52.5, "r²SCAN-D4": -58.3, "LC-ωPBE-D3(BJ)": -61.0, "ωB97M-V in C-PCM": -50.1}, "energy_without_thermal_terms_by_ωB97M-V_kJ_per_mol": -122.9, "centre": "Si2", "centre's_charge": 1.93, "centre's_neighbours": [{"atoms": "Si2–N5", "group": "NH(Si), which leaves", "length_ang": 1.724, "bond_order": 0.76, "charge": -1.19, "hydrogen_bonds_accepted": 0}, {"atoms": "Si2–F1", "group": "F", "length_ang": 1.779, "bond_order": 0.43, "charge": -0.61, "hydrogen_bonds_accepted": 2, "angle_from_the_leaving_atom": 90}, {"atoms": "Si2–F3", "group": "F", "length_ang": 1.709, "bond_order": 0.48, "charge": -0.64, "hydrogen_bonds_accepted": 0, "angle_from_the_leaving_atom": 91}, {"atoms": "Si2–F4", "group": "F", "length_ang": 1.645, "bond_order": 0.59, "charge": -0.61, "hydrogen_bonds_accepted": 0, "angle_from_the_leaving_atom": 120}, {"atoms": "Si2–O7", "group": "OH", "length_ang": 1.659, "bond_order": 0.72, "charge": -0.91, "hydrogen_bonds_accepted": 1, "angle_from_the_leaving_atom": 124}]}, {"point": "saddle 2", "what": "Between the two ends of its descents, H15 moves from N11 to N5.", "unstable_mode_per_cm": "320i", "that_mode_mostly_changes": ["N11–H15", "N5–H15"], "free_energy_at_25_C_kJ_per_mol": {"ωB97M-V": -7.4, "PBE0-D3(BJ)": -12.3, "r²SCAN-D4": -17.0, "LC-ωPBE-D3(BJ)": -14.0, "ωB97M-V in C-PCM": -7.1}, "energy_without_thermal_terms_by_ωB97M-V_kJ_per_mol": -64.5, "centre": "Si2", "centre's_charge": 1.99, "centre's_neighbours": [{"atoms": "Si2–N5", "group": "NH₂(Si), which leaves", "length_ang": 1.809, "bond_order": 0.58, "charge": -1.04, "hydrogen_bonds_accepted": 0}, {"atoms": "Si2–F1", "group": "F", "length_ang": 1.637, "bond_order": 0.6, "charge": -0.6, "hydrogen_bonds_accepted": 0, "angle_from_the_leaving_atom": 115}, {"atoms": "Si2–F3", "group": "F", "length_ang": 1.709, "bond_order": 0.49, "charge": -0.64, "hydrogen_bonds_accepted": 0, "angle_from_the_leaving_atom": 90}, {"atoms": "Si2–F4", "group": "F", "length_ang": 1.703, "bond_order": 0.49, "charge": -0.62, "hydrogen_bonds_accepted": 1, "angle_from_the_leaving_atom": 89}, {"atoms": "Si2–O14", "group": "OH", "length_ang": 1.656, "bond_order": 0.75, "charge": -0.91, "hydrogen_bonds_accepted": 0, "angle_from_the_leaving_atom": 123}], "other_changing_bonds": [{"atoms": "N5–H15", "length_ang": 1.179, "bond_order": 0.56}, {"atoms": "N11–H15", "length_ang": 1.471, "bond_order": 0.29}], "other_imaginary_modes_counted_as_real_per_cm": ["10i"]}, {"point": "intermediate 3", "what": "an adduct", "molecules": "Si₂H₆NOF₃ + C₂H₈N₂ + 3 H₂O", "free_energy_at_25_C_kJ_per_mol": {"ωB97M-V": -21.7, "PBE0-D3(BJ)": -21.8, "r²SCAN-D4": -27.4, "LC-ωPBE-D3(BJ)": -25.5, "ωB97M-V in C-PCM": -19.4}, "energy_without_thermal_terms_by_ωB97M-V_kJ_per_mol": -85.6, "centre": "Si2", "centre's_charge": 1.99, "centre's_neighbours": [{"atoms": "Si2–N5", "group": "NH₂(Si), which leaves", "length_ang": 1.957, "bond_order": 0.44, "charge": -0.95, "hydrogen_bonds_accepted": 0}, {"atoms": "Si2–F1", "group": "F", "length_ang": 1.693, "bond_order": 0.53, "charge": -0.61, "hydrogen_bonds_accepted": 1, "angle_from_the_leaving_atom": 175}, {"atoms": "Si2–F3", "group": "F", "length_ang": 1.635, "bond_order": 0.59, "charge": -0.6, "hydrogen_bonds_accepted": 0, "angle_from_the_leaving_atom": 87}, {"atoms": "Si2–F4", "group": "F", "length_ang": 1.633, "bond_order": 0.59, "charge": -0.6, "hydrogen_bonds_accepted": 0, "angle_from_the_leaving_atom": 87}, {"atoms": "Si2–O13", "group": "OH", "length_ang": 1.626, "bond_order": 0.77, "charge": -0.93, "hydrogen_bonds_accepted": 1, "angle_from_the_leaving_atom": 89}]}, {"point": "saddle 3", "what": "Between the two ends of its descents, H21 moves from O13 to N8.", "unstable_mode_per_cm": "570i", "that_mode_mostly_changes": ["N8–H21", "O13–H21"], "free_energy_at_25_C_kJ_per_mol": {"ωB97M-V": -20.4, "PBE0-D3(BJ)": -22.5, "r²SCAN-D4": -30.1, "LC-ωPBE-D3(BJ)": -25.8, "ωB97M-V in C-PCM": -15.8}, "energy_without_thermal_terms_by_ωB97M-V_kJ_per_mol": -78.6, "note": "By ωB97M-V, with the thermal terms, it lies under a neighbouring minimum, and so is no barrier from that side.", "centre": "Si2", "centre's_charge": 1.98, "centre's_neighbours": [{"atoms": "Si2–N5", "group": "NH₂(Si), which leaves", "length_ang": 1.976, "bond_order": 0.43, "charge": -0.95, "hydrogen_bonds_accepted": 0}, {"atoms": "Si2–F1", "group": "F", "length_ang": 1.699, "bond_order": 0.52, "charge": -0.61, "hydrogen_bonds_accepted": 1, "angle_from_the_leaving_atom": 172}, {"atoms": "Si2–F3", "group": "F", "length_ang": 1.643, "bond_order": 0.57, "charge": -0.6, "hydrogen_bonds_accepted": 0, "angle_from_the_leaving_atom": 86}, {"atoms": "Si2–F4", "group": "F", "length_ang": 1.637, "bond_order": 0.59, "charge": -0.6, "hydrogen_bonds_accepted": 0, "angle_from_the_leaving_atom": 86}, {"atoms": "Si2–O13", "group": "OH", "length_ang": 1.61, "bond_order": 0.83, "charge": -0.97, "hydrogen_bonds_accepted": 1, "angle_from_the_leaving_atom": 91}], "other_changing_bonds": [{"atoms": "N8–H21", "length_ang": 1.353, "bond_order": 0.37}, {"atoms": "O13–H21", "length_ang": 1.155, "bond_order": 0.47}]}, {"point": "intermediate 4", "what": "an adduct", "molecules": "Si₂H₅NOF₃⁻ + C₂H₉N₂⁺ + 3 H₂O", "free_energy_at_25_C_kJ_per_mol": {"ωB97M-V": -19.4, "PBE0-D3(BJ)": -17.5, "r²SCAN-D4": -25.3, "LC-ωPBE-D3(BJ)": -24.2, "ωB97M-V in C-PCM": -9.7}, "energy_without_thermal_terms_by_ωB97M-V_kJ_per_mol": -87.9, "centre": "Si2", "centre's_charge": 1.95, "centre's_neighbours": [{"atoms": "Si2–N5", "group": "NH₂(Si), which leaves", "length_ang": 2.045, "bond_order": 0.38, "charge": -0.94, "hydrogen_bonds_accepted": 0}, {"atoms": "Si2–F1", "group": "F", "length_ang": 1.703, "bond_order": 0.52, "charge": -0.61, "hydrogen_bonds_accepted": 1, "angle_from_the_leaving_atom": 169}, {"atoms": "Si2–F3", "group": "F", "length_ang": 1.64, "bond_order": 0.58, "charge": -0.6, "hydrogen_bonds_accepted": 0, "angle_from_the_leaving_atom": 84}, {"atoms": "Si2–F4", "group": "F", "length_ang": 1.642, "bond_order": 0.58, "charge": -0.6, "hydrogen_bonds_accepted": 0, "angle_from_the_leaving_atom": 84}, {"atoms": "Si2–O13", "group": "O", "length_ang": 1.589, "bond_order": 0.91, "charge": -1.05, "hydrogen_bonds_accepted": 3, "angle_from_the_leaving_atom": 92}]}, {"point": "saddle 4", "what": "Between the two ends of its descents, Si2–N5 breaks.", "unstable_mode_per_cm": "146i", "that_mode_mostly_changes": ["Si2–N5"], "free_energy_at_25_C_kJ_per_mol": {"ωB97M-V": -20.5, "PBE0-D3(BJ)": -16.8, "r²SCAN-D4": -25.3, "LC-ωPBE-D3(BJ)": -21.0, "ωB97M-V in C-PCM": -12.5}, "energy_without_thermal_terms_by_ωB97M-V_kJ_per_mol": -83.1, "note": "By ωB97M-V, with the thermal terms, it lies under a neighbouring minimum, and so is no barrier from that side.", "centre": "Si2", "centre's_charge": 1.98, "centre's_neighbours": [{"atoms": "Si2–N5", "group": "NH₂(Si), which leaves", "length_ang": 2.355, "bond_order": 0.23, "charge": -0.97, "hydrogen_bonds_accepted": 0}, {"atoms": "Si2–F1", "group": "F", "length_ang": 1.669, "bond_order": 0.55, "charge": -0.6, "hydrogen_bonds_accepted": 1, "angle_from_the_leaving_atom": 169}, {"atoms": "Si2–F3", "group": "F", "length_ang": 1.622, "bond_order": 0.6, "charge": -0.59, "hydrogen_bonds_accepted": 0, "angle_from_the_leaving_atom": 80}, {"atoms": "Si2–F4", "group": "F", "length_ang": 1.622, "bond_order": 0.6, "charge": -0.58, "hydrogen_bonds_accepted": 0, "angle_from_the_leaving_atom": 81}, {"atoms": "Si2–O13", "group": "O", "length_ang": 1.574, "bond_order": 0.96, "charge": -1.05, "hydrogen_bonds_accepted": 3, "angle_from_the_leaving_atom": 88}]}, {"point": "the products' complex", "molecules": "SiH₂O₂F₃⁻ + C₂H₉N₂⁺ + SiH₅N + 2 H₂O", "free_energy_at_25_C_kJ_per_mol": {"ωB97M-V": -74.9, "PBE0-D3(BJ)": -70.2, "r²SCAN-D4": -78.5, "LC-ωPBE-D3(BJ)": -76.3, "ωB97M-V in C-PCM": -69.4}, "energy_without_thermal_terms_by_ωB97M-V_kJ_per_mol": -143.2, "centre": "Si2", "centre's_charge": 1.98, "centre's_neighbours": [{"atoms": "Si2–N5", "group": "NH₂(Si), which leaves", "length_ang": 3.92, "bond_order": 0, "charge": -1.01, "hydrogen_bonds_accepted": 1}, {"atoms": "Si2–F1", "group": "F", "length_ang": 1.741, "bond_order": 0.46, "charge": -0.63, "hydrogen_bonds_accepted": 1}, {"atoms": "Si2–F3", "group": "F", "length_ang": 1.706, "bond_order": 0.5, "charge": -0.66, "hydrogen_bonds_accepted": 0}, {"atoms": "Si2–F4", "group": "F", "length_ang": 1.65, "bond_order": 0.58, "charge": -0.61, "hydrogen_bonds_accepted": 0}, {"atoms": "Si2–O13", "group": "OH", "length_ang": 1.656, "bond_order": 0.74, "charge": -0.95, "hydrogen_bonds_accepted": 0}, {"atoms": "Si2–O14", "group": "OH", "length_ang": 1.666, "bond_order": 0.7, "charge": -0.9, "hydrogen_bonds_accepted": 1}], "imaginary_modes_counted_as_real_per_cm": ["8i"]}], "barrier": {"at_25_C_kJ_per_mol": {"ωB97M-V": 49.2, "PBE0-D3(BJ)": 40.3, "r²SCAN-D4": 41.3, "LC-ωPBE-D3(BJ)": 47.0, "ωB97M-V in C-PCM": 43.0}, "range_over_the_methods_kJ_per_mol": 8.9, "that_range_as_percent_of_ωB97M-V's_barrier": 18, "by_ωB97M-V_it_runs": "from intermediate 2 to saddle 2", "its_parts_by_ωB97M-V_kJ_per_mol": {"energy_in_a_vacuum": 8.1, "the_continuum": 50.3, "zero_point_energy": -11.0, "thermal_enthalpy": -3.0, "minus_T_times_entropy": 4.7}, "the_same_rise_by_the_structures'_B3LYP-D4_kJ_per_mol": 48.5}, "rates": [{"celsius": 25, "barrier_by_ωB97M-V_kJ_per_mol": 49.2, "log10_of_the_rate_per_second_with_1_mol_per_L_of_etchant": {"ωB97M-V": 4.2, "PBE0-D3(BJ)": 5.7, "r²SCAN-D4": 5.6, "LC-ωPBE-D3(BJ)": 4.6, "ωB97M-V in C-PCM": 5.3}}, {"celsius": 80, "barrier_by_ωB97M-V_kJ_per_mol": 49.9, "log10_of_the_rate_per_second_with_1_mol_per_L_of_etchant": {"ωB97M-V": 5.5, "PBE0-D3(BJ)": 6.8, "r²SCAN-D4": 6.6, "LC-ωPBE-D3(BJ)": 5.8, "ωB97M-V in C-PCM": 6.4}}], "another_path": {"mechanism": "associative: the centre takes a new group, and the bond breaks afterwards", "points": ["the reactants' complex", "held point 1", "intermediate 1", "saddle 1", "intermediate 2", {"point": "saddle 5", "what": "Between the two ends of its descents, H21 moves from O7 to N8.", "unstable_mode_per_cm": "828i", "that_mode_mostly_changes": ["N8–H21", "O7–H21"], "free_energy_at_25_C_kJ_per_mol": {"ωB97M-V": -36.8, "PBE0-D3(BJ)": -40.7, "r²SCAN-D4": -48.2, "LC-ωPBE-D3(BJ)": -45.4, "ωB97M-V in C-PCM": -32.1}, "energy_without_thermal_terms_by_ωB97M-V_kJ_per_mol": -97.5, "note": "By ωB97M-V, with the thermal terms, it lies under a neighbouring minimum, and so is no barrier from that side.", "centre": "Si2", "centre's_charge": 1.92, "centre's_neighbours": [{"atoms": "Si2–N5", "group": "NH(Si), which leaves", "length_ang": 1.734, "bond_order": 0.74, "charge": -1.2, "hydrogen_bonds_accepted": 0}, {"atoms": "Si2–F1", "group": "F", "length_ang": 1.764, "bond_order": 0.44, "charge": -0.64, "hydrogen_bonds_accepted": 1, "angle_from_the_leaving_atom": 90}, {"atoms": "Si2–F3", "group": "F", "length_ang": 1.739, "bond_order": 0.46, "charge": -0.65, "hydrogen_bonds_accepted": 0, "angle_from_the_leaving_atom": 89}, {"atoms": "Si2–F4", "group": "F", "length_ang": 1.654, "bond_order": 0.58, "charge": -0.61, "hydrogen_bonds_accepted": 0, "angle_from_the_leaving_atom": 121}, {"atoms": "Si2–O7", "group": "O", "length_ang": 1.638, "bond_order": 0.77, "charge": -0.97, "hydrogen_bonds_accepted": 3, "angle_from_the_leaving_atom": 123}], "other_changing_bonds": [{"atoms": "O7–H21", "length_ang": 1.237, "bond_order": 0.4}, {"atoms": "N8–H21", "length_ang": 1.265, "bond_order": 0.46}]}, {"point": "intermediate 5", "what": "an adduct", "molecules": "Si₂H₄NOF₃²⁻ + C₂H₁₀N₂²⁺ + 3 H₂O", "free_energy_at_25_C_kJ_per_mol": {"ωB97M-V": -26.9, "PBE0-D3(BJ)": -30.4, "r²SCAN-D4": -36.5, "LC-ωPBE-D3(BJ)": -35.5, "ωB97M-V in C-PCM": -20.6}, "energy_without_thermal_terms_by_ωB97M-V_kJ_per_mol": -99.1, "centre": "Si2", "centre's_charge": 1.9, "centre's_neighbours": [{"atoms": "Si2–N5", "group": "NH(Si), which leaves", "length_ang": 1.739, "bond_order": 0.73, "charge": -1.19, "hydrogen_bonds_accepted": 0}, {"atoms": "Si2–F1", "group": "F", "length_ang": 1.779, "bond_order": 0.43, "charge": -0.64, "hydrogen_bonds_accepted": 1, "angle_from_the_leaving_atom": 89}, {"atoms": "Si2–F3", "group": "F", "length_ang": 1.751, "bond_order": 0.45, "charge": -0.66, "hydrogen_bonds_accepted": 0, "angle_from_the_leaving_atom": 88}, {"atoms": "Si2–F4", "group": "F", "length_ang": 1.659, "bond_order": 0.57, "charge": -0.61, "hydrogen_bonds_accepted": 0, "angle_from_the_leaving_atom": 121}, {"atoms": "Si2–O7", "group": "O", "length_ang": 1.624, "bond_order": 0.82, "charge": -1.03, "hydrogen_bonds_accepted": 3, "angle_from_the_leaving_atom": 123}]}, {"point": "saddle 6", "what": "Between the two ends of its descents, H22 moves from N8 to N5.", "unstable_mode_per_cm": "855i", "that_mode_mostly_changes": ["N8–H22", "N5–H22"], "free_energy_at_25_C_kJ_per_mol": {"ωB97M-V": 7.6, "PBE0-D3(BJ)": -1.2, "r²SCAN-D4": -8.8, "LC-ωPBE-D3(BJ)": -4.5, "ωB97M-V in C-PCM": 13.0}, "energy_without_thermal_terms_by_ωB97M-V_kJ_per_mol": -55.5, "centre": "Si2", "centre's_charge": 1.93, "centre's_neighbours": [{"atoms": "Si2–N5", "group": "NH₂(Si), which leaves", "length_ang": 1.835, "bond_order": 0.56, "charge": -1.04, "hydrogen_bonds_accepted": 0}, {"atoms": "Si2–F1", "group": "F", "length_ang": 1.737, "bond_order": 0.46, "charge": -0.65, "hydrogen_bonds_accepted": 0, "angle_from_the_leaving_atom": 86}, {"atoms": "Si2–F3", "group": "F", "length_ang": 1.728, "bond_order": 0.48, "charge": -0.66, "hydrogen_bonds_accepted": 0, "angle_from_the_leaving_atom": 87}, {"atoms": "Si2–F4", "group": "F", "length_ang": 1.651, "bond_order": 0.59, "charge": -0.6, "hydrogen_bonds_accepted": 0, "angle_from_the_leaving_atom": 120}, {"atoms": "Si2–O13", "group": "O", "length_ang": 1.608, "bond_order": 0.88, "charge": -1.04, "hydrogen_bonds_accepted": 3, "angle_from_the_leaving_atom": 118}], "other_changing_bonds": [{"atoms": "N5–H22", "length_ang": 1.23, "bond_order": 0.5}, {"atoms": "N8–H22", "length_ang": 1.403, "bond_order": 0.35}]}, "intermediate 4", "saddle 4", "the products' complex"], "barrier_at_25_C_kJ_per_mol": {"ωB97M-V": 64.1, "PBE0-D3(BJ)": 51.3, "r²SCAN-D4": 49.5, "LC-ωPBE-D3(BJ)": 56.6, "ωB97M-V in C-PCM": 63.1}}, "net_reaction": {"about": "That bond's reaction with the neutral reagent, between separate molecules in the continuum with no explicit water, each at 1 mol/L but for water, which is pure. Against eight measured equilibria, ωB97M-V's net reactions are 28 kJ/mol (109%) too favourable for the four in which HF replaces a borate's OH, and 6 (47%) off on average for the rest.", "smiles": "F[Si](F)(F)N[SiH3] + O >> N[SiH3] + O[Si](F)(F)F", "free_energy_at_25_C_kJ_per_mol": {"ωB97M-V": -30.4, "PBE0-D3(BJ)": -28.5, "r²SCAN-D4": -34.3, "LC-ωPBE-D3(BJ)": -26.5, "CCSD(T)": -30.7, "ωB97M-V in C-PCM": -35.9}, "energy_without_thermal_terms_by_ωB97M-V_kJ_per_mol": -14.7}, "other_saddles_or_held_points": {"about": "These are the structures' own B3LYP-D4 energies, with no thermal terms, above the reactants' complex. None is on the paths above.", "list": [{"between": ["the products' complex", "an adduct"], "is_a_saddle": true, "energy_kJ_per_mol": -66.1, "changing_bonds_ang": ["Si–N 2.98"]}, {"between": ["an adduct", "an adduct"], "is_a_saddle": true, "energy_kJ_per_mol": -50.1, "changing_bonds_ang": ["N–H 1.35", "N–H 1.27"]}, {"between": ["an adduct", "an adduct"], "is_a_saddle": true, "energy_kJ_per_mol": -43.3, "changing_bonds_ang": ["Si–O 1.94", "N–H 1.40", "O–H 1.13"]}, {"between": ["intermediate 2", "an adduct"], "is_a_saddle": true, "energy_kJ_per_mol": -35.1, "changing_bonds_ang": ["Si–O 2.44"]}, {"between": ["the reactants' complex", "intermediate 2"], "is_a_saddle": true, "energy_kJ_per_mol": 9.6, "changing_bonds_ang": ["Si–O 3.17"]}]}, "starts_in_the_search": 8934, "doubts": ["Some of these results are doubtful; see the notes after them."], "series": ["Si–NHSiH₃, with NH₂ or F on the centre, in which what changes is the number of F groups on the centre", "Si–NHSiH₃, with OH or F on the centre, in which what changes is the number of F groups on the centre", "SiF–NHSiH₃, with F or NHSiH₃ on the centre, in which what changes is the number of NHSiH₃ groups on the centre", "SiF₃ bound to N, in which what changes is the group that leaves", "SiF₃ bound to SiH₃ through a bridge, in which what changes is the bridge", "SiF₃–NHSiH₃ with each etchant"], "structures_ang": {"the separate cluster": ["F -2.493 -0.786 0.443", "Si -0.960 -1.150 0.191", "F -0.866 -1.523 -1.352", "F -0.737 -2.488 1.025", "N 0.131 0.044 0.590", "Si 0.981 1.204 -0.412", "H 0.312 0.137 1.595", "H 0.671 2.580 0.040", "H 0.517 0.998 -1.800", "H 2.444 0.985 -0.320"], "the reactants' complex": ["F 0.423 -0.447 -4.403", "Si 0.736 -0.404 -2.842", "F 2.321 -0.446 -2.678", "F 0.355 1.087 -2.399", "N -0.035 -1.617 -2.020", "Si -1.407 -2.611 -2.433", "O 1.415 3.501 1.766", "N -0.482 1.615 2.190", "C -0.828 1.077 0.867", "C -1.940 0.031 0.850", "N -1.567 -1.181 1.598", "O 2.959 -0.242 0.809", "O 0.810 -2.027 0.661", "O 2.425 2.231 -0.428", "H 0.337 -1.797 -1.061", "H -1.977 -2.102 -3.700", "H -1.001 -4.028 -2.601", "H -2.418 -2.538 -1.351", "H 0.961 4.336 1.577", "H 0.677 2.835 1.978", "H -1.315 1.978 2.661", "H -0.100 0.885 2.795", "H -1.133 1.918 0.223", "H 0.086 0.653 0.427", "H -2.128 -0.257 -0.195", "H -2.873 0.482 1.237", "H -2.276 -1.906 1.466", "H -1.548 -0.991 2.602", "H 2.173 -0.828 0.754", "H 2.710 0.589 0.347", "H -0.082 -1.754 1.076", "H 0.983 -2.933 0.955", "H 1.693 2.142 -1.057", "H 2.050 2.751 0.328"], "held point 1": ["F 0.686 0.285 -3.986", "Si 1.253 -0.159 -2.558", "F 2.680 -0.808 -2.849", "F 1.571 1.208 -1.806", "N 0.146 -1.168 -1.840", "Si -1.433 -1.654 -2.408", "O 0.772 3.554 0.328", "N -1.319 1.833 0.252", "C -0.894 0.739 1.131", "C -1.948 -0.346 1.345", "N -1.403 -1.445 2.155", "O 2.879 -0.687 0.346", "O 0.696 -2.368 0.732", "O 2.483 1.813 1.568", "H 0.400 -1.590 -0.927", "H -2.392 -0.522 -2.391", "H -1.353 -2.170 -3.796", "H -1.903 -2.718 -1.494", "H 1.052 3.752 -0.578", "H -0.041 2.954 0.231", "H -1.533 1.476 -0.683", "H -2.178 2.264 0.600", "H 0.014 0.290 0.706", "H -0.610 1.169 2.107", "H -2.253 -0.758 0.369", "H -2.851 0.105 1.798", "H -2.112 -2.168 2.294", "H -1.156 -1.108 3.089", "H 2.124 -1.268 0.580", "H 2.685 0.181 0.763", "H -0.082 -2.086 1.325", "H 0.777 -3.329 0.820", "H 3.336 2.260 1.678", "H 1.907 2.470 1.098"], "intermediate 1": ["F -1.021 -1.594 2.605", "Si -0.536 0.017 2.797", "F -0.551 -0.169 4.428", "F 0.098 1.585 2.988", "N -1.887 0.626 1.935", "Si -2.270 2.278 1.590", "O 0.968 -0.419 2.065", "N -0.380 -0.962 -3.012", "C -0.521 0.448 -2.611", "C 0.254 0.761 -1.335", "N 1.715 0.610 -1.425", "O 1.234 -2.532 0.694", "O -0.878 -2.619 -0.923", "O 2.564 1.181 1.015", "H -2.551 -0.066 1.593", "H -2.474 3.094 2.816", "H -1.241 2.961 0.767", "H -3.544 2.275 0.824", "H 1.654 0.294 1.688", "H 1.062 -1.301 1.528", "H 0.565 -1.142 -3.360", "H -1.004 -1.166 -3.796", "H -0.200 1.139 -3.414", "H -1.588 0.643 -2.421", "H -0.102 0.116 -0.518", "H 0.037 1.799 -1.040", "H 2.092 1.192 -2.178", "H 1.973 -0.355 -1.643", "H 2.025 -2.448 0.139", "H 0.463 -2.593 0.056", "H -1.059 -3.500 -1.283", "H -0.705 -2.025 -1.732", "H 2.329 0.985 0.026", "H 3.480 0.888 1.138"], "saddle 1": ["F 0.275 2.051 3.463", "Si 1.223 1.526 2.226", "F 2.686 0.922 2.674", "F 1.926 3.081 2.130", "N 0.705 1.636 0.593", "Si 0.946 2.957 -0.500", "O 1.781 -1.990 1.520", "N 1.158 -1.742 -0.905", "C -0.275 -2.073 -1.032", "C -0.914 -1.682 -2.358", "N -1.051 -0.224 -2.498", "O 0.568 -0.123 2.460", "O -2.027 -0.400 1.896", "O -2.580 0.782 -0.477", "H 1.542 -1.935 0.400", "H 2.380 3.249 -0.752", "H 0.328 2.563 -1.794", "H 0.301 4.218 -0.053", "H 1.156 -1.057 2.018", "H 1.416 -2.822 1.858", "H 1.719 -2.285 -1.567", "H 0.169 0.855 0.221", "H -0.806 -1.583 -0.202", "H -0.373 -3.160 -0.889", "H -0.338 -2.132 -3.189", "H -1.924 -2.120 -2.390", "H -0.135 0.227 -2.564", "H -1.527 -0.004 -3.375", "H -2.613 0.007 2.551", "H -0.407 -0.227 2.275", "H 1.339 -0.755 -1.107", "H -2.235 0.056 1.035", "H -1.984 0.445 -1.226", "H -2.429 1.738 -0.443"], "intermediate 2": ["F 1.774 0.757 -0.206", "Si 1.588 0.011 1.398", "F 1.478 -0.677 2.958", "F 3.200 0.260 1.617", "N 0.453 1.233 1.834", "Si -0.433 1.349 3.312", "O 1.169 -1.434 0.699", "N 0.886 -1.878 -1.965", "C -0.436 -1.626 -2.555", "C -0.670 -0.154 -2.850", "N -0.659 0.688 -1.620", "O 2.011 3.472 -0.625", "O -1.289 -2.307 1.438", "O -2.581 -0.263 0.174", "H 0.229 1.936 1.132", "H -1.256 0.146 3.601", "H -1.356 2.507 3.173", "H 0.425 1.596 4.501", "H 1.621 -1.517 -2.578", "H -1.367 0.353 -0.916", "H 1.102 -1.490 -0.309", "H 1.043 -2.886 -1.907", "H -1.206 -1.993 -1.858", "H -0.580 -2.164 -3.509", "H -1.649 -0.024 -3.328", "H 0.102 0.240 -3.527", "H -0.889 1.662 -1.847", "H 0.272 0.699 -1.165", "H 1.768 3.875 0.222", "H 1.959 2.510 -0.457", "H -1.360 -2.244 2.402", "H -0.356 -2.039 1.232", "H -2.837 0.398 0.835", "H -2.157 -0.997 0.691"], "saddle 2": ["F -2.703 1.689 -1.534", "Si -2.887 0.187 -0.909", "F -4.123 0.790 0.107", "F -1.622 -0.357 -1.911", "N -1.865 -0.164 0.541", "Si -2.534 -0.043 2.199", "O 3.080 -0.749 -1.989", "N 3.228 1.517 -0.473", "C 2.756 1.341 0.910", "C 1.409 0.628 0.968", "N 0.297 1.348 0.325", "O -0.407 -2.672 0.526", "O 0.634 -1.982 -1.894", "O -3.895 -0.942 -1.582", "H -0.932 0.551 0.455", "H -2.801 1.374 2.509", "H -3.740 -0.883 2.342", "H -1.465 -0.553 3.088", "H 3.758 -1.354 -1.654", "H -0.056 -1.303 -2.011", "H -1.395 -1.091 0.442", "H 2.682 2.239 -0.950", "H 2.682 2.305 1.449", "H 3.492 0.724 1.448", "H 1.138 0.463 2.022", "H 1.485 -0.360 0.490", "H 0.469 1.484 -0.675", "H 4.191 1.860 -0.470", "H 0.176 2.279 0.735", "H -0.956 -3.456 0.380", "H 3.154 0.080 -1.411", "H 1.499 -1.501 -1.904", "H -4.797 -0.933 -1.229", "H 0.049 -2.513 -0.339"], "intermediate 3": ["F 0.486 -0.010 2.589", "Si -0.864 0.480 1.693", "F -1.613 -0.934 2.029", "F -1.148 1.686 2.758", "N -2.511 1.025 0.787", "Si -2.787 0.296 -0.841", "O 0.127 3.154 -0.911", "N 2.293 -0.221 -0.189", "C 2.214 -0.992 -1.443", "C 1.218 -2.141 -1.359", "N 1.637 -3.164 -0.388", "O 1.700 -2.558 2.329", "O -0.057 0.714 0.301", "O -2.285 3.860 0.202", "H -2.492 2.062 0.676", "H -2.106 1.142 -1.837", "H -2.274 -1.086 -0.841", "H -4.249 0.299 -1.076", "H 0.036 3.030 -1.868", "H 0.074 2.243 -0.529", "H 0.931 0.331 0.173", "H 2.659 -0.802 0.569", "H 1.888 -0.306 -2.240", "H 3.205 -1.386 -1.737", "H 0.233 -1.757 -1.051", "H 1.101 -2.558 -2.376", "H 2.529 -3.574 -0.678", "H 0.965 -3.934 -0.389", "H 1.281 -1.685 2.428", "H 1.679 -2.741 1.345", "H 2.952 0.553 -0.296", "H -3.310 0.839 1.405", "H -1.399 3.724 -0.217", "H -2.113 4.411 0.980"], "saddle 3": ["F 0.374 -0.348 2.728", "Si -0.846 0.399 1.811", "F -1.717 -0.994 1.854", "F -1.121 1.455 3.030", "N -2.432 1.192 0.938", "Si -3.115 0.319 -0.485", "O -0.034 2.461 -1.511", "N 2.364 -0.177 0.144", "C 2.407 -0.684 -1.244", "C 1.343 -1.740 -1.510", "N 1.560 -2.956 -0.712", "O 1.364 -2.911 2.072", "O 0.084 0.775 0.552", "O -1.867 3.899 -0.064", "H -2.201 2.171 0.672", "H -3.743 1.321 -1.373", "H -2.021 -0.381 -1.182", "H -4.124 -0.629 0.028", "H -0.429 2.001 -2.267", "H -0.005 1.787 -0.778", "H 1.143 0.330 0.430", "H 2.594 -0.919 0.810", "H 2.233 0.170 -1.916", "H 3.406 -1.091 -1.477", "H 0.349 -1.337 -1.262", "H 1.347 -1.948 -2.596", "H 2.449 -3.392 -0.974", "H 0.838 -3.645 -0.933", "H 1.017 -2.034 2.316", "H 1.433 -2.889 1.074", "H 3.068 0.553 0.275", "H -3.167 1.289 1.650", "H -1.183 3.500 -0.657", "H -1.369 4.453 0.556"], "intermediate 4": ["F 0.083 -0.144 2.652", "Si -1.048 0.300 1.459", "F -1.599 -1.244 1.410", "F -1.792 1.289 2.539", "N -2.671 0.701 0.282", "Si -3.096 2.432 0.038", "O -0.675 1.388 -2.151", "N 2.238 -0.384 -0.181", "C 2.053 -1.182 -1.425", "C 0.862 -2.125 -1.335", "N 1.055 -3.171 -0.321", "O 1.891 -2.250 2.156", "O -0.042 0.864 0.366", "O 1.094 3.265 0.741", "H -3.479 0.201 0.670", "H -4.050 2.780 1.112", "H -1.877 3.254 0.131", "H -3.735 2.586 -1.287", "H -0.426 2.311 -2.301", "H -0.412 1.203 -1.204", "H 1.343 0.160 0.066", "H 2.453 -0.984 0.633", "H 1.899 -0.471 -2.248", "H 2.983 -1.738 -1.617", "H -0.041 -1.552 -1.077", "H 0.702 -2.541 -2.346", "H 1.773 -3.830 -0.630", "H 0.196 -3.716 -0.221", "H 1.236 -1.579 2.426", "H 1.524 -2.637 1.307", "H 3.009 0.284 -0.284", "H -2.483 0.247 -0.619", "H 0.657 2.379 0.617", "H 0.373 3.904 0.641"], "saddle 4": ["F 0.068 -0.275 2.746", "Si -0.986 0.226 1.554", "F -1.645 -1.244 1.370", "F -1.845 1.167 2.557", "N -2.790 0.759 0.136", "Si -3.158 2.481 0.011", "O -0.594 1.382 -2.090", "N 2.258 -0.384 -0.220", "C 2.027 -1.203 -1.443", "C 0.839 -2.142 -1.294", "N 1.067 -3.177 -0.276", "O 2.088 -2.220 2.104", "O -0.030 0.838 0.464", "O 1.057 3.288 0.721", "H -3.589 0.214 0.472", "H -4.083 2.807 1.120", "H -1.915 3.271 0.139", "H -3.805 2.809 -1.284", "H -0.353 2.311 -2.213", "H -0.380 1.190 -1.136", "H 1.377 0.152 0.058", "H 2.509 -0.970 0.597", "H 1.845 -0.507 -2.272", "H 2.950 -1.763 -1.657", "H -0.052 -1.563 -1.008", "H 0.637 -2.570 -2.292", "H 1.755 -3.855 -0.613", "H 0.206 -3.703 -0.118", "H 1.412 -1.620 2.467", "H 1.654 -2.629 1.297", "H 3.018 0.289 -0.365", "H -2.505 0.345 -0.755", "H 0.638 2.390 0.645", "H 0.325 3.905 0.578"], "the products' complex": ["F -0.792 0.104 -2.151", "Si -0.971 -1.516 -1.537", "F -1.129 -3.136 -1.025", "F -0.954 -2.038 -3.102", "N 1.371 -3.195 1.121", "Si 0.985 -2.372 2.608", "O -3.492 1.417 -0.768", "N 1.680 1.017 -0.005", "C 1.002 1.720 1.122", "C -0.517 1.718 0.974", "N -1.060 2.462 -0.163", "O 1.273 1.756 -2.790", "O -2.427 -1.149 -0.840", "O 0.495 -1.347 -0.765", "H -0.669 2.133 -1.047", "H -0.458 -2.036 2.576", "H 1.798 -1.134 2.649", "H 1.257 -3.157 3.843", "H -2.663 1.916 -0.481", "H -4.088 1.450 -0.005", "H 1.251 0.074 -0.205", "H 2.676 0.878 0.198", "H 1.400 2.744 1.167", "H 1.281 1.194 2.045", "H -0.935 2.141 1.899", "H -0.872 0.677 0.915", "H 2.364 -3.367 0.950", "H -0.847 3.459 -0.086", "H 1.961 1.350 -3.338", "H 1.624 1.532 -0.906", "H -2.746 -0.218 -0.892", "H 0.864 -4.065 0.942", "H 0.559 1.085 -2.737", "H 0.781 -2.094 -0.169"], "saddle 5": ["F 2.853 0.427 0.520", "Si 1.500 0.217 1.633", "F 0.279 0.069 2.862", "F 2.582 -0.444 2.696", "N 1.212 1.926 1.596", "Si -0.047 2.777 2.407", "O 0.731 -0.835 0.640", "N 1.020 -0.991 -1.831", "C -0.327 -0.921 -2.440", "C -1.132 0.266 -1.928", "N -1.576 0.077 -0.519", "O 2.696 1.563 -1.928", "O -0.691 -2.939 1.367", "O -2.947 -2.361 -0.054", "H 1.803 2.480 0.980", "H -1.410 2.288 2.065", "H 0.036 4.198 1.970", "H 0.066 2.766 3.890", "H 1.594 -0.189 -2.129", "H -2.234 -0.731 -0.423", "H 0.971 -0.945 -0.568", "H 1.504 -1.840 -2.134", "H -0.855 -1.861 -2.224", "H -0.244 -0.829 -3.534", "H -2.028 0.396 -2.548", "H -0.541 1.191 -1.973", "H -2.042 0.917 -0.157", "H -0.754 -0.150 0.101", "H 2.050 2.283 -1.880", "H 2.772 1.235 -1.005", "H -0.799 -2.936 2.330", "H -0.132 -2.129 1.162", "H -3.720 -2.337 0.530", "H -2.190 -2.639 0.526"], "intermediate 5": ["F 2.848 0.374 0.575", "Si 1.443 0.196 1.653", "F 0.203 0.136 2.888", "F 2.496 -0.450 2.760", "N 1.193 1.915 1.563", "Si -0.059 2.810 2.334", "O 0.690 -0.860 0.677", "N 1.011 -0.940 -1.905", "C -0.359 -0.834 -2.472", "C -1.149 0.314 -1.864", "N -1.553 0.034 -0.461", "O 2.713 1.418 -1.892", "O -0.665 -2.944 1.440", "O -2.894 -2.449 -0.048", "H 1.804 2.440 0.942", "H -1.429 2.341 1.988", "H 0.054 4.217 1.855", "H 0.032 2.849 3.818", "H 1.585 -0.105 -2.138", "H -2.207 -0.778 -0.398", "H 0.985 -0.988 -0.810", "H 1.495 -1.766 -2.272", "H -0.872 -1.792 -2.305", "H -0.278 -0.673 -3.556", "H -2.057 0.479 -2.458", "H -0.561 1.243 -1.868", "H -2.011 0.847 -0.036", "H -0.699 -0.236 0.129", "H 2.183 2.228 -1.865", "H 2.806 1.144 -0.950", "H -0.808 -2.900 2.397", "H -0.116 -2.122 1.212", "H -3.682 -2.453 0.516", "H -2.142 -2.696 0.553"], "saddle 6": ["F 2.483 -1.368 -0.608", "Si 1.502 -1.236 0.820", "F 0.510 -1.452 2.218", "F 2.723 -1.983 1.642", "N 0.271 -2.233 -0.107", "Si 0.828 -3.459 -1.278", "O 1.994 1.834 2.908", "N -1.001 -0.365 -1.455", "C -2.235 0.175 -0.847", "C -2.153 0.365 0.661", "N -1.101 1.332 1.078", "O -0.686 3.471 -0.808", "O 1.371 0.366 0.781", "O 1.321 1.744 -1.406", "H -0.431 -2.620 0.531", "H 1.091 -2.809 -2.577", "H 2.019 -4.179 -0.782", "H -0.292 -4.419 -1.430", "H 1.765 1.249 2.128", "H 1.550 1.420 3.662", "H -1.214 -0.728 -2.387", "H -0.356 -1.383 -0.737", "H -2.516 1.126 -1.329", "H -3.048 -0.540 -1.034", "H -1.951 -0.585 1.176", "H -3.121 0.743 1.014", "H -0.107 0.924 0.988", "H -1.227 1.598 2.060", "H 0.114 2.949 -1.074", "H -0.340 4.297 -0.438", "H -1.120 2.203 0.507", "H -0.303 0.374 -1.597", "H 2.202 1.994 -1.720", "H 1.458 1.194 -0.562"]}, "notes_on_the_results": {"doubts": ["Another path's highest level is nearly as low, and its barrier differs by over 10 kJ/mol. Which of the two is taken is uncertain."]}, "run_times": ["search by a learned potential (OrbMol-v2) plus a model of solvation (34 atoms): 1,137 s on 32 vCPUs (Intel Xeon).", "convergence of saddles, with the descents to their ends, by B3LYP-D4 in C-PCM water, in PySCF, 12 runs (34 atoms): 574 to 1,236 s each on 16 vCPUs (AMD EPYC, Intel Xeon).", "relaxation of the lowest candidates by B3LYP-D4 in C-PCM water, in PySCF, 9 runs (34 atoms): 56 to 765 s each on 16 vCPUs (AMD EPYC, Intel Xeon).", "vibrations by B3LYP-D4 in C-PCM water, in PySCF, 14 runs (34 atoms): 838 to 2,055 s each on 32 vCPUs (AMD EPYC, Intel Xeon).", "search by a learned potential (OrbMol-v2) plus a model of solvation, 4 runs (3 to 10 atoms): 10 to 213 s each on 4 vCPUs (AMD EPYC).", "relaxation of the lowest candidates by B3LYP-D4 in C-PCM water, in PySCF, 4 runs (3 to 10 atoms): 16 to 163 s each on 4 vCPUs (AMD EPYC).", "vibrations by B3LYP-D4 in C-PCM water, in PySCF, 4 runs (3 to 10 atoms): 7 to 110 s each on 4 vCPUs (AMD EPYC).", "search by a learned potential (OrbMol-v2) plus a model of solvation (24 atoms): 1,442 s on 16 vCPUs (AMD EPYC).", "relaxation of the lowest candidates by B3LYP-D4 in C-PCM water, in PySCF (24 atoms): 288 s on 8 vCPUs (Intel Xeon).", "vibrations by B3LYP-D4 in C-PCM water, in PySCF (24 atoms): 399 s on 16 vCPUs (AMD EPYC).", "def2-TZVPD single points in PySCF, in four functionals in SMD water, and in ωB97M-V also in C-PCM and a vacuum, 14 runs (34 atoms): 754 to 1,292 s each on 8 vCPUs (AMD EPYC, Intel Xeon).", "def2-TZVPD single points in PySCF, in four functionals in SMD water, and in ωB97M-V also in C-PCM and a vacuum, 5 runs (3 to 24 atoms): 18 to 461 s each on 4 vCPUs (AMD EPYC)."]}